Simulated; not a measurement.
{"formula": "Cd(OH)Cl", "space_group": "P6_3mc", "property": "infrared spectrum", "method": {"name": "r²SCAN+rVV10, from the harmonic vibrations at Γ and the Born charges, with the response to a field in r²SCAN", "program": "dft", "known_error": "In our tests of r²SCAN on 200 measured infrared and Raman lines of 41 crystals, half of the frequencies were within 1.6% and nine in ten within 7%, soft ones worst, but no intensity was compared with a measurement."}, "notes": ["By symmetry, the optical modes are 4E2, seen in Raman spectra alone; 3A1 + 3E1, seen in both Raman and infrared spectra; and 4B1, seen in neither.", "Only a few kinds of bond are examined in naming a mode's motion, so it may also stretch others.", "The lines are at their harmonic, transverse frequencies. Stability away from Γ wasn't calculated. Intensities are areas, averaged over directions and for a mole of the formula as it's written. A relative one has the largest as 100, and is null where symmetry forbids the line. Brackets give the direction of the field that is absorbed. Only the main shares of the kinetic energy are given.", "Harmonic stretches of bonds to H lie several per cent above the real ones.", "The remaining notes are on the crystal's structure and ground state.", "The gap in r²SCAN+rVV10 is typically 20 to 30% too narrow, by our tests."], "caution": "Some of these results are doubtful; see the notes after them.", "structure": {"cell": {"a": 3.674, "c": 10.079}, "sites": [["Cd", "2b", "1/3", "2/3", 0], ["O", "2a", 0, 0, 0.0773], ["H", "2a", 0, 0, 0.1735], ["Cl", "2b", "1/3", "2/3", 0.3311]], "relaxed_in": "r²SCAN+rVV10", "starting_structure": "a measured one from the Crystallography Open Database"}, "values": {"infrared_active_lines": 6, "strongest_line_cm-1": 725, "its_intensity_km_per_mol": 454, "total_intensity_km_per_mol": 1328, "highest_polar_longitudinal_frequency_cm-1": 3717, "lines": [{"frequency_cm-1": 40, "symmetry": "E2", "relative_intensity": null, "raman_active": true, "kinetic_energy": "Cd 75%, Cl 15%"}, {"frequency_cm-1": 85, "symmetry": "B1", "relative_intensity": null, "raman_active": false, "kinetic_energy": "Cd 80%"}, {"frequency_cm-1": 112, "symmetry": "E2", "relative_intensity": null, "raman_active": true, "kinetic_energy": "Cl 84%"}, {"frequency_cm-1": 119, "symmetry": "E1 (⊥ c)", "relative_intensity": 26, "raman_active": true, "kinetic_energy": "Cl 78%, Cd 19%"}, {"frequency_cm-1": 187, "symmetry": "A1 (∥ c)", "relative_intensity": 23, "raman_active": true, "kinetic_energy": "Cl 66%, Cd 29%"}, {"frequency_cm-1": 234, "symmetry": "B1", "relative_intensity": null, "raman_active": false, "kinetic_energy": "Cl 86%"}, {"frequency_cm-1": 303, "symmetry": "E1 (⊥ c)", "relative_intensity": 55, "raman_active": true, "kinetic_energy": "O 81%", "motion": "shifts OH groups"}, {"frequency_cm-1": 304, "symmetry": "E2", "relative_intensity": null, "raman_active": true, "kinetic_energy": "O 81%", "motion": "shifts OH groups"}, {"frequency_cm-1": 351, "symmetry": "A1 (∥ c)", "relative_intensity": 6, "raman_active": true, "kinetic_energy": "O 80%", "motion": "shifts OH groups"}, {"frequency_cm-1": 362, "symmetry": "B1", "relative_intensity": null, "raman_active": false, "kinetic_energy": "O 85%", "motion": "shifts OH groups"}, {"frequency_cm-1": 725, "symmetry": "E1 (⊥ c)", "relative_intensity": 100, "raman_active": true, "kinetic_energy": "H 93%", "motion": "turns OH groups"}, {"frequency_cm-1": 728, "symmetry": "E2", "relative_intensity": null, "raman_active": true, "kinetic_energy": "H 93%", "motion": "turns OH groups"}, {"frequency_cm-1": 3704, "symmetry": "A1 (∥ c)", "relative_intensity": 82, "raman_active": true, "kinetic_energy": "H 94%", "motion": "stretches O–H"}, {"frequency_cm-1": 3718, "symmetry": "B1", "relative_intensity": null, "raman_active": false, "kinetic_energy": "H 94%", "motion": "stretches O–H"}]}, "ground_state": {"method": "r²SCAN+rVV10", "program": "dft", "energy_above_hull_meV_per_atom": 0, "magnetic_order": "none"}, "notes_on_the_results": {"notes": ["The second strongest line, at 3704 cm⁻¹, is 82% as strong as the strongest, so a small error could make them change places.", "The Born charges, as means over directions and each element's atoms, are 2.39 for Cd, −1.59 for O, 0.44 for H and −1.24 for Cl."]}, "run_times": {"this_property": ["r²SCAN+rVV10 finite-difference Γ-point phonons with their ground state (8 atoms, 108 k-points): 19 s on 16 vCPUs (AMD EPYC).", "r²SCAN DFPT permittivity and Born charges with their ground state (8 atoms, 108 k-points, further k-points of its own for the field's response): 15 s on 4 vCPUs (AMD EPYC).", "Together these used 6.1 vCPU-minutes."]}}